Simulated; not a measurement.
{"property": "core-level binding energies and their shifts (XPS)", "surface": "bare Rh(111)", "species": "What this step leaves on the surface.", "step": "Dissociative adsorption, on bare Rh(111): Pt(MeCp)Me₃ dissociates at its bond to Me", "equation": "Pt(MeCp)Me₃ → Pt(MeCp)Me₂* + Me*", "notation": "A star marks what is bound to the surface. MeCp is methylcyclopentadienyl and Me is methyl.", "molecules": ["Pt(MeCp)Me₃, trimethyl(methylcyclopentadienyl)platinum"], "structure_from": "r²SCAN+rVV10 in our DFT code relaxed it, after a search with a learned potential. In that functional the step's energy is -0.86 eV, where a negative one is downhill. That doesn't show that the step occurs, and the product may have lower forms.", "series": ["Core levels after a step on several surfaces: Pt(MeCp)Me₃ dissociates at its bond to Me, changing the surface"], "slab": "The slab was cut from the bulk crystal, with 4 atomic layers. The lowest 2 are held at the bulk's places. Here its cell has 64 Rh, Pt, 9 C and 16 H in all, on 0.99 nm², which makes 1.01 of the added species per nm².", "definition": "A binding energy is the energy that takes one electron out of that atom's core shell, with the other electrons relaxed and the nuclei held, as in the main line of an X-ray photoelectron spectrum (XPS). It counts from the Fermi level. For a shift from a gas, the clean face's work function is added. A shift is this line less the other, so that a positive one is a higher binding energy. Its initial-state part is the change in the depth of the shell's Kohn–Sham level without a hole, and its final-state part is the rest, which is negative where the hole is better screened. Satellites, multiplets and vibrations are left out.", "method": "Plane-wave PAW DFT in VASP 6.6.1, in r²SCAN, RPBE and PBEsol, all on that one structure, with a cutoff of 450 eV, real-space projectors, Gaussian smearing of 0.15 eV, a Γ-centred 3×3 mesh, and the Coulomb kernel cut off across the vacuum. The PAW files are Rh, Pt, C and H. Each energy is the difference of two self-consistent total energies, with and without the hole (ΔSCF). The hole is spherical and has no spin, and the rest of the core is frozen. The runs are spin-polarised, with a free moment. The electron goes to the Fermi level. Our own classical correction, for a charge and its mirror image with the calculated dipole, takes out the repulsion of the hole's periodic images. Charges are Bader's, from critic2, and count the hole's own. They're only a rough guide to a shift, since a hole makes its atom's basin swell, and the border between two atoms of one element moves easily. So a species' gain of Bader electrons overstates what the hole draws from the slab, most of all where its atom is bonded to the surface. A bond here is a distance within about 0.4 Å of the sum of two covalent radii.", "scale": "The calculation gives only differences, so each functional is made to match one measured line of each element, which no shift depends on: Pt 4f7/2 at 71.07 eV from the Fermi level in platinum (as given by NIST Technical Note 1289); C 1s at 290.84 eV in CH4 gas (as given by Wang and Chong, 2025); Rh 3d5/2 at 307.2 eV from the Fermi level in rhodium (as given by the X-Ray Data Booklet).", "known_errors": "Our lab check was on faces of metals, clean and with atoms or small molecules. r²SCAN missed 19 measured shifts of the substrate's own top atoms by 0.07 eV on average, or 20% of their mean size (RPBE by 0.06 eV and PBEsol by 0.06 eV), and by 0.1 at most, and had the right sign in 15 of the 15 of 0.2 eV or more. It missed 34 binding energies by 0.20 eV on average, or 0.05% (RPBE by 0.26 eV and PBEsol by 0.27 eV), and by 0.7 at most. In a change of those from one species or surface to another it missed by 0.29 eV, or 23% of the changes' mean size. That met our own marks. It had no case like this one, with such a species on this sort of substrate, so these values' errors may be larger. A transition metal's own line in a compound is less sure: r²SCAN missed 6 measured shifts of Ti, Cr, Fe and Co between gases by 0.45 eV on average, or 18% (HSE06 by 0.30 eV). The scale of Pt is set in a metallic crystal, and carries over to other materials less well. On such scales r²SCAN's binding energies of gases were off from measurements by -0.1 to +0.1 eV for Sn, -1.2 to -0.3 eV for Ti, -1.1 to -0.3 eV for Cr, +0.3 to +0.4 eV for Fe and +0.2 to +0.9 eV for Co (at most 0.3%), and no other element was tested. A distance between such a line and another element's has that error too, and shifts between like compounds should be surer. On the molecules by which we chose the PAW files, r²SCAN's shifts differed on average from those of all-electron PySCF, whose whole core relaxes, by 0.03 eV for Pt (2%; 3 molecules; 0.05 eV in the final-state part alone) and 0.05 eV for C (1%; 10 molecules; 0.03 eV in the final-state part alone). No all-electron calculation has tested the frozen core of Rh. In tests on Al, Cu or Ru, a line moved by 0.02 eV on average and 0.07 at most with the holes twice as far apart, at the same coverage (6 holes, in PBEsol); by 0.01 eV on average and 0.02 at most with a finer k-mesh (6 holes, in PBEsol); by 0.04 eV on average and 0.14 at most with a cutoff of 600 eV and exact projectors (6 holes, in r²SCAN). At the top of a tall species the holes' distance moved one by 0.11 eV. No thicker slab of a metal was tested. No shift of a surface species from a free molecule was checked against measurements, and such a one also has the error of the face's vacuum level. The lines are for this coverage, and include the field of the species in the other cells. In three PBEsol tests outside metals, a quarter of the coverage moved a line by 0.14 to 0.37 eV, or 14 to 27% of the species' change to the vacuum level. A line also depends on its structure: bonds 0.02 Å shorter moved one molecule's Hf 4f by 0.22 eV.", "substrate": {"about": "Its own lines are of a hole in a supercell of 64 atoms of the bulk crystal, at the slab's calculated lattice. The scales' crystals have lattices of their own, so even a pure metal's line can differ a little from the one that sets its scale.", "binding_energy_eV": {"Rh 3d5/2": {"RPBE": 307.22, "PBEsol": 307.22}}, "clean_face's_work_function_eV": {"r²SCAN": 5.14, "RPBE": 4.97, "PBEsol": 5.29}, "work_function_with_the_species_in_r²SCAN_eV": 3.85}, "lines": [{"line": "Pt 4f7/2", "atom": "Pt1", "which_is": "Pt in C8H13Pt, bonded to 7 C", "atoms_like_it_with_itself": 1, "bond_lengths_ang": {"C": "2.02 to 2.38"}, "height_over_the_clean_face's_outermost_heavy_atom_ang": 4.0, "doubt": "The hole draws much of an electron from the slab, although it lies over 4 Å above the surface. That state may be weak in a spectrum, whose main line would then lie higher. The atom has a moment, so its measured line is split by the hole's spin, and this is only about the mean of those parts.", "binding_energy_eV": {"RPBE": 71.44, "PBEsol": 71.4}, "shifts": [{"from": "free Pt(MeCp)Me3's Pt bonded to 8 C", "eV": {"r²SCAN": -2.21, "RPBE": -2.32, "PBEsol": -2.02}, "initial-state_part_in_r²SCAN_eV": 1.01, "final-state_part_in_r²SCAN_eV": -3.22}], "in_r²SCAN": {"bader_charge_without_and_with_the_hole_e": [0.37, 0.35], "species'_gain_of_bader_electrons_with_the_hole": 0.99, "moment_without_and_with_the_hole_muB": [0.4, 0.0], "correction_for_the_hole's_images_already_included_eV": 0.0}}, {"line": "C 1s", "atom": "C2", "which_is": "C in CH3, bonded to 3 H, and to 3 Rh of the surface", "atoms_like_it_with_itself": 1, "bond_lengths_ang": {"H": [1.12, 1.12, 1.12], "surface Rh": [2.23, 2.26, 2.27]}, "height_over_the_clean_face's_outermost_heavy_atom_ang": 1.7, "binding_energy_eV": {"RPBE": 284.0, "PBEsol": 284.05}, "shifts": [{"from": "free Pt(MeCp)Me3's C bonded to 3 H and Pt", "eV": {"PBEsol": -0.04}, "initial-state_part_in_r²SCAN_eV": 2.52, "final-state_part_in_r²SCAN_eV": -2.65}], "in_r²SCAN": {"bader_charge_without_and_with_the_hole_e": [-0.4, -1.16], "species'_gain_of_bader_electrons_with_the_hole": 0.83, "correction_for_the_hole's_images_already_included_eV": 0.0}}, {"line": "C 1s", "atom": "C3", "which_is": "C in C8H13Pt, bonded to 3 H and Pt", "atoms_like_it_with_itself": 1, "bond_lengths_ang": {"H": [1.09, 1.09, 1.09], "Pt": [2.05]}, "height_over_the_clean_face's_outermost_heavy_atom_ang": 4.7, "doubt": "The hole draws much of an electron from the slab, although it lies over 4 Å above the surface. That state may be weak in a spectrum, whose main line would then lie higher.", "binding_energy_eV": {"RPBE": 283.41}, "shifts": [{"from": "free Pt(MeCp)Me3's C bonded to 3 H and Pt", "eV": {"RPBE": -0.88, "PBEsol": -0.67}, "initial-state_part_in_r²SCAN_eV": 1.11, "final-state_part_in_r²SCAN_eV": -1.83}], "in_r²SCAN": {"bader_charge_without_and_with_the_hole_e": [-0.08, -1.02], "species'_gain_of_bader_electrons_with_the_hole": 0.85, "correction_for_the_hole's_images_already_included_eV": -0.05}}, {"line": "C 1s", "atom": "C4", "which_is": "C in C8H13Pt, bonded to 3 H and Pt", "atoms_like_it_with_itself": 1, "bond_lengths_ang": {"H": [1.09, 1.1, 1.14], "Pt": [2.02]}, "height_over_the_clean_face's_outermost_heavy_atom_ang": 2.8, "binding_energy_eV": {"RPBE": 283.29, "PBEsol": 283.31}, "shifts": [{"from": "free Pt(MeCp)Me3's C bonded to 3 H and Pt", "eV": {"r²SCAN": -0.81, "RPBE": -1.0, "PBEsol": -0.78}, "initial-state_part_in_r²SCAN_eV": 1.69, "final-state_part_in_r²SCAN_eV": -2.5}], "in_r²SCAN": {"bader_charge_without_and_with_the_hole_e": [-0.17, -1.04], "species'_gain_of_bader_electrons_with_the_hole": 0.67, "correction_for_the_hole's_images_already_included_eV": 0.0}}, {"line": "C 1s", "atom": "C5", "which_is": "C in C8H13Pt, bonded to H, 2 C and Pt", "atoms_like_it_with_itself": 4, "bond_lengths_ang": {"H": [1.08], "C": [1.42, 1.43], "Pt": [2.3]}, "height_over_the_clean_face's_outermost_heavy_atom_ang": 5.5, "doubt": "The hole draws much of an electron from the slab, although it lies over 4 Å above the surface. That state may be weak in a spectrum, whose main line would then lie higher.", "binding_energy_eV": {"RPBE": 284.15}, "shifts": [{"from": "free Pt(MeCp)Me3's C bonded to H, 2 C and Pt (the mean of 2 such atoms, at 289.99 eV in r²SCAN)", "eV": {"RPBE": -0.81, "PBEsol": -0.6}, "initial-state_part_in_r²SCAN_eV": 1.43, "final-state_part_in_r²SCAN_eV": -2.06}], "in_r²SCAN": {"bader_charge_without_and_with_the_hole_e": [-0.1, -1.22], "species'_gain_of_bader_electrons_with_the_hole": 0.87, "range_of_the_like_atoms'_initial-state_shifts_from_this_one_eV": [-0.07, 0.35], "correction_for_the_hole's_images_already_included_eV": -0.03}}, {"line": "C 1s", "atom": "C6", "which_is": "C in C8H13Pt, bonded to 3 C and Pt", "atoms_like_it_with_itself": 1, "bond_lengths_ang": {"C": [1.42, 1.44, 1.48], "Pt": [2.38]}, "height_over_the_clean_face's_outermost_heavy_atom_ang": 4.1, "doubt": "The hole draws much of an electron from the slab, although it lies over 4 Å above the surface. That state may be weak in a spectrum, whose main line would then lie higher.", "binding_energy_eV": {"RPBE": 283.96, "PBEsol": 284.09}, "shifts": [{"from": "free Pt(MeCp)Me3's C bonded to 3 C and Pt", "eV": {"r²SCAN": -1.36, "RPBE": -1.52, "PBEsol": -1.3}, "initial-state_part_in_r²SCAN_eV": 1.34, "final-state_part_in_r²SCAN_eV": -2.7}], "in_r²SCAN": {"bader_charge_without_and_with_the_hole_e": [-0.1, -1.2], "species'_gain_of_bader_electrons_with_the_hole": 0.89, "moment_without_and_with_the_hole_muB": [0.11, 0.0], "correction_for_the_hole's_images_already_included_eV": -0.01}}, {"line": "C 1s", "atom": "C7", "which_is": "C in C8H13Pt, bonded to 3 H and C", "atoms_like_it_with_itself": 1, "bond_lengths_ang": {"H": [1.09, 1.1, 1.1], "C": [1.48]}, "height_over_the_clean_face's_outermost_heavy_atom_ang": 3.6, "binding_energy_eV": {"RPBE": 284.45, "PBEsol": 284.36}, "shifts": [{"from": "free Pt(MeCp)Me3's C bonded to 3 H and C", "eV": {"r²SCAN": -1.13, "RPBE": -1.31, "PBEsol": -1.16}, "initial-state_part_in_r²SCAN_eV": 1.03, "final-state_part_in_r²SCAN_eV": -2.16}], "in_r²SCAN": {"bader_charge_without_and_with_the_hole_e": [-0.03, -1.15], "species'_gain_of_bader_electrons_with_the_hole": 0.69, "correction_for_the_hole's_images_already_included_eV": -0.01}}, {"line": "Rh 3d5/2", "atom": "Rh8", "which_is": "surface Rh bonded to 9 Rh, and to C of the species", "atoms_like_it_with_itself": 3, "bond_lengths_ang": {"Rh": "2.65 to 2.72", "species C": [2.26]}, "height_over_the_clean_face's_outermost_heavy_atom_ang": 0.0, "binding_energy_eV": {"RPBE": 306.93, "PBEsol": 306.93}, "shifts": [{"from": "the substrate's own line", "initial-state_part_in_r²SCAN_eV": -0.28, "final-state_part_in_r²SCAN_eV": 0.1}], "in_r²SCAN": {"bader_charge_without_and_with_the_hole_e": [0.05, -0.07], "correction_for_the_hole's_images_already_included_eV": 0.0}}, {"line": "Rh 3d5/2", "atom": "Rh9", "which_is": "surface Rh bonded to H and 9 Rh", "atoms_like_it_with_itself": 1, "bond_lengths_ang": {"H": [1.92], "Rh": "2.66 to 2.72"}, "height_over_the_clean_face's_outermost_heavy_atom_ang": 0.0, "binding_energy_eV": {"RPBE": 306.82, "PBEsol": 306.82}, "shifts": [{"from": "the substrate's own line", "eV": {"RPBE": -0.4, "PBEsol": -0.39}, "initial-state_part_in_r²SCAN_eV": -0.4, "final-state_part_in_r²SCAN_eV": 0.11}], "in_r²SCAN": {"bader_charge_without_and_with_the_hole_e": [0.0, -0.11], "correction_for_the_hole's_images_already_included_eV": 0.0}}], "agreement_of_the_functionals": {"shifts_whose_sign_they_agree_on": 8, "shifts_whose_sign_they_disagree_on": 0, "other_shifts_within_0.1_eV_of_zero_in_one_or_more": 1, "their_mean_span": "0.20 eV, or 24% of the shifts' mean size"}, "clean_face's_top_atoms'_binding_energies_in_r²SCAN_eV": ["Rh bonded to 9 Rh, 0.0 Å deep: 306.79", "Rh bonded to 12 Rh, 2.2 Å deep: 307.41"], "structure": {"about": "In Å, with z along the outward normal. The atoms with lines are numbered, and the rest of the species and the slab's nearest atoms follow.", "cell_ang": [[10.714, 0.0, 0.0], [-5.357, 9.279, 0.0], [0.0, 0.0, 23.0]], "atoms": ["Pt1 0.00 0.00 0.00", "C2 -1.39 -2.48 -2.37", "C3 -1.81 -0.67 0.68", "C4 -1.06 1.16 -1.28", "C5 1.51 -1.02 1.42", "C6 1.95 -1.37 0.11", "C7 2.07 -2.74 -0.45", "Rh8 -2.75 -1.67 -3.99", "Rh9 -1.39 0.69 -3.99", "C 2.29 -0.14 -0.56", "C 2.09 0.94 0.32", "C 1.60 0.40 1.56", "H 1.17 -1.71 2.17", "H 1.83 -2.75 -1.52", "H 1.42 -3.45 0.06", "H 3.10 -3.09 -0.37", "H 2.64 -0.08 -1.59", "H 2.26 1.98 0.10", "H 1.34 0.97 2.44", "H -0.53 -1.93 -1.91", "H -2.31 -1.98 -1.96", "H -1.38 -3.50 -1.93", "H -0.44 1.96 -1.69", "H -2.00 1.55 -0.90", "H -1.35 0.40 -2.09", "H -2.09 -0.09 1.57", "H -2.61 -0.56 -0.05", "H -1.73 -1.72 0.97", "Rh -1.38 -4.01 -3.99", "Rh -0.03 -1.67 -4.00", "Rh -0.04 2.98 -4.04", "Rh -4.05 -0.90 -6.17", "Rh -2.73 2.98 -4.03", "Rh -5.41 -1.67 -4.03", "Rh -2.72 1.42 -6.18", "Rh -0.05 1.42 -6.19", "Rh -4.08 0.66 -4.03", "Rh -2.72 -3.21 -6.19", "Rh -1.39 -0.89 -6.18", "Rh -4.09 -4.00 -4.03", "Rh 1.31 0.65 -4.03", "Rh -4.04 5.28 -4.03", "Rh -8.07 -1.67 -4.04", "Rh -6.74 0.65 -4.03", "Rh -6.74 -3.98 -4.03"]}, "run_times": ["the ground state of a slab in VASP, in PBEsol and then RPBE and then r²SCAN (90 atoms): 10,105 s on 16 vCPUs (AMD EPYC).", "a core hole of a slab in VASP, in PBEsol and then RPBE and then r²SCAN, 9 runs (90 atoms): 3,937 to 8,085 s each on 16 vCPUs (AMD EPYC, Intel Xeon)."]}